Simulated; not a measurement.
{"property": "hyperfine couplings of a paramagnetic defect, as ESR and ENDOR would see them", "host": "3C-SiC", "formula": "SiC", "defect": "an interstitial Si", "symbol": "Si_i", "charge": 1, "spin_S": "1/2", "method": "Every coupling is calculated by DFT, and not measured, in the plane-wave PAW program VASP 6.6.1 (a patched build), with the tensors as in Szász, Hornos, Marsman and Gali (Phys. Rev. B 88, 075202). Each is under its method's name: the screened hybrid HSE06; DD-PBE0, an unscreened hybrid with a share of 1/ε∞ = 0.153 of exact exchange (with ε∞ from r²SCAN in our DFT code); the meta-GGA r²SCAN; or the GGA PBEsol. With less exact exchange a trapped carrier tends to spread further. The cell has 216 sites, on r²SCAN's lattice from our DFT code, with the Γ point alone, a cutoff of 400 eV and the PAW files C and Si_GW. The starting structure and the spin came from an earlier search over sites, shapes and spins, in r²SCAN and HSE06 in our DFT code. HSE06 relaxed it at that spin, aiming at forces under 0.05 eV/Å. Each method was then made self-consistent at that one structure and spin, from HSE06's orbitals. The contact term includes VASP's perturbative term for the core's polarisation at C, which VASP finds with a GGA's potential in every method. It leaves out the frozen core's polarisation at Si. The calculation is scalar-relativistic, with no spin–orbit coupling, and so has no g shift and no orbital term. It has no vibrations either. Nuclear spins, moments and abundances are from EasySpin's table, after Stone (IAEA INDC(NDS)-0658 and 0650).", "lab_check": "For nuclei other than transition-metal guests' own, the method passed its check against 73 measured couplings of 45 centres: HSE06's median error in a coupling's size was 7%, with 65 within 30%. DD-PBE0's was 7%, r²SCAN's 10% and PBEsol's 19%. HSE06's median error in 16 measured quadrupole couplings' sizes was 8%, and 58 of 71 centres had the point group of their source's model. Signs weren't checked, and many of the measured values were read from abstracts or from others' tables. Another 8 measured centres have no finished calculation.", "known_error": "In tests in HSE06 on a few centres, the largest coupling of the atom with the most spin changed by up to 7% in a cell twice as large (5 centres, in SiC, AlN, Si₃N₄ and HfO₂), by up to 3% with a higher cutoff and finer grids (9 centres), and by under 1% when relaxed further (10). In the first two of those tests, weaker couplings changed by up to 11% and 6%. All of those were at the Γ point. For five more centres in smaller cells of InGaZnO₄, In₂O₃ and ZnO, three of them at a mean-value point, the higher cutoff and finer grids changed none by over 4%. In narrower gaps the spin reaches further, and the errors are larger: for Se⁺ in Si, in PBEsol, 512 sites on a mesh changed the nearest Si's coupling by about 20%, and a weaker one by over a factor of two. Each PAW file was tested on a few small radicals or free ions, against all-electron X2C in PySCF in the same functional, with the coupling's operator by our own code. Each isotope below has VASP's error in a for the worst test with s-like spin, and for the worst with pure p or d spin, whose a comes from polarisation alone, where there was such a test. Those errors are percentages of the all-electron HSE06 value, and a positive one lies on the side away from zero. With p or d spin, much of r²SCAN's and PBEsol's difference from HSE06 in a is this error in the core's treatment, so b and the atoms' spins compare the functionals more fairly. The field gradients weren't tested in that way. Quadrupole couplings of B, Zn, Ga, Ge and In may be somewhat off. Searching 47 defects again, with three times the random moves, found a state that was over 0.1 eV lower at 5 of their 154 stable charges (3%), all in oxides.", "definitions": "Couplings are for H = S·A·I, with the state's whole spin S, and include the sign of the isotope's magnetic moment. The isotropic part a is the contact term. The axial part b is half of the dipolar principal value of largest size, so an axial tensor has a + 2b along its axis and a − b across it. At g = 2, 28.0 MHz splits a line by 1 mT. Vzz is the electric field gradient's principal value of largest size, and η is |Vxx − Vyy|/|Vzz|. In the methods other than HSE06, b and Vzz are from the principal values whose axes lie nearest to HSE06's. An atom's spin is the net spin, in electrons, of all the space that is nearer to it than to any other atom, so a vacancy's is shared among its neighbours. The parts by angular momentum are those within its PAW sphere, which misses much of a diffuse orbital and can take in some of a neighbour's. Places are in Å from the defect's middle. They and the axes are in the Cartesian frame of the primitive cell below. A small v is a vacancy.", "notes": ["In the search this charge was never the lowest, at any Fermi level in the gap, so it would be seen only out of equilibrium, as after light or irradiation.", "The search left doubts about this state, such as whether the rearranged host holds its carrier as much as the defect does, or whether it's the lowest.", "No mesh was run in this host to show the one k-point's error. In most centres in 4H-SiC a mesh moves some shell's coupling by over a tenth in PBEsol, so some here are probably as rough."], "structure_in_HSE06": {"in_words": "One Si lies between the sites, with 3 C at 1.75 to 1.95 Å and 4 Si at 2.14 to 2.48 Å. One Si lies between the sites, with 3 C at 1.77 to 1.98 Å and 4 Si at 2.14 to 2.39 Å. A 4-fold site of Si is empty, 1.12 Å from the Si and 1.18 Å from the Si. Those two atoms are 2.14 Å apart. A host's atom between the sites, with an empty site beside it, has sometimes just swung aside, with its bonds whole.", "atoms_as_element_x_y_z_spin": ["Si 0.75 0.75 -0.11 0.33", "Si -0.76 -0.76 -0.18 0.02", "C 1.28 1.28 1.48 0.03", "C -1.24 -1.24 1.46 0.01", "C -1.04 1.10 -0.80 0.03", "C 1.10 -1.04 -0.80 0.03", "Si -2.34 -2.34 0.30 0.00", "Si 2.37 2.37 0.31 0.02", "Si -0.07 -2.20 -1.95 0.01", "Si -2.20 -0.07 -1.94 0.01", "Si 0.06 2.24 -1.96 0.04", "Si 2.24 0.06 -1.96 0.04"]}, "spin_on_all_atoms_by_element": {"HSE06": {"C": 0.32, "Si": 0.68}, "DD-PBE0": {"C": 0.32, "Si": 0.68}, "r²SCAN": {"C": 0.32, "Si": 0.68}, "PBEsol": {"C": 0.34, "Si": 0.66}}, "isotopes": {"²⁹Si": {"I": "1/2", "γ/2π_MHz/T": -8.465, "natural_abundance_percent": 4.6832, "tests_on_radicals": {"with s-like spin": {"all_electron_a_in_HSE06_MHz": -416, "VASP's_error_percent": {"HSE06": 1, "r²SCAN": -5, "PBEsol": 2}}, "with pure p spin": {"all_electron_a_in_HSE06_MHz": -145, "VASP's_error_percent": {"HSE06": 3, "r²SCAN": -15, "PBEsol": 8}}, "VASP's_error_in_b_in_HSE06_percent": -1}}, "¹³C": {"I": "1/2", "γ/2π_MHz/T": 10.708, "natural_abundance_percent": 1.07, "tests_on_radicals": {"with s-like spin": {"all_electron_a_in_HSE06_MHz": 288, "VASP's_error_percent": {"HSE06": 1, "r²SCAN": 9, "PBEsol": 5}}, "with pure p spin": {"all_electron_a_in_HSE06_MHz": 83.2, "VASP's_error_percent": {"HSE06": 5, "r²SCAN": 40, "PBEsol": 19}}, "VASP's_error_in_b_in_HSE06_percent": 3}}}, "about_the_shells": "No symmetry was imposed on the runs. The approximate point group has those of the crystal's operations that keep the nearby atoms within 0.07 Å (0.2 Å in a flexible network, if its bonds match), and the main spins and their couplings within 15%, in HSE06 or on a mesh if one was run. Spins and tensors are averaged over it, since the supercell and its k-point often have less symmetry than the defect. Where they split like nuclei by more than that, the group found is too low. A shell is the nuclei of one element that lie about as far from the defect's middle and whose principal values match within about 5% of the largest, by symmetry or by chance. Its values are their mean, and its place, neighbours and axis are those of one of them. Only the defect's own atoms, those with the most spin and the most strongly coupled are given, and none that lies nearly as close to the defect's image in the next cell. The values are for one frozen structure, whose spin can be gathered on fewer atoms than ESR finds. A real centre that hops or tunnels between like distortions shows their average, and one on another of the host's sites may differ.", "approximate_point_group": "Cs", "shells": [{"nucleus": "²⁹Si", "count": 1, "role": "the defect's own and the one with the most spin in HSE06", "place_Å": "0.75 0.75 -0.11", "neighbours": "3 C at 1.75 to 1.95 Å and 4 Si at 2.14 to 2.48 Å", "spin_on_each_atom": {"HSE06": 0.334, "DD-PBE0": 0.317, "r²SCAN": 0.333, "PBEsol": 0.266}, "spin_in_its_sphere_in_HSE06": {"s": 0.064, "p": 0.145, "d": 0.007}, "isotropic_a_MHz": {"DD-PBE0": -546, "r²SCAN": -566}, "axial_b_MHz": {"HSE06": -47.9, "DD-PBE0": -45.6, "r²SCAN": -46.7, "PBEsol": -38.9}, "principal_values_in_HSE06_MHz": [-678, -534, -534], "axis_of_b_in_HSE06": "-0.49 -0.49 0.73"}, {"nucleus": "²⁹Si", "count": 1, "role": "the defect's own", "place_Å": "-0.76 -0.76 -0.18", "from_the_nearest_atom_with_the_most_spin_Å": 2.14, "neighbours": "3 C at 1.77 to 1.98 Å and 4 Si at 2.14 to 2.39 Å", "spin_on_each_atom": {"HSE06": 0.021, "DD-PBE0": 0.022, "r²SCAN": 0.023, "PBEsol": 0.029}, "spin_in_its_sphere_in_HSE06": {"s": 0.003, "p": 0.008, "d": 0.004}, "isotropic_a_MHz": {"DD-PBE0": -19.5, "r²SCAN": -19.0}, "axial_b_MHz": {"HSE06": -3.78, "DD-PBE0": -3.88, "r²SCAN": -3.99, "PBEsol": -5.12}, "principal_values_in_HSE06_MHz": [-30.7, -19.7, -19.0], "axis_of_b_in_HSE06": "0.71 0.71 -0.08"}, {"nucleus": "²⁹Si", "count": 1, "place_Å": "2.37 2.37 0.31", "from_the_nearest_atom_with_the_most_spin_Å": 2.32, "neighbours": "4 C at 1.80 to 1.93 Å and 1 Si at 2.32 Å", "spin_on_each_atom": {"HSE06": 0.025, "DD-PBE0": 0.024, "r²SCAN": 0.022, "PBEsol": 0.022}, "spin_in_its_sphere_in_HSE06": {"s": 0.004, "p": -0.002, "d": 0.011}, "isotropic_a_MHz": {"DD-PBE0": -40.8, "r²SCAN": -39.5}, "axial_b_MHz": {"HSE06": -0.34, "DD-PBE0": -0.26, "r²SCAN": -0.51, "PBEsol": 0.01}, "principal_values_in_HSE06_MHz": [-42.1, -41.4, -40.8]}, {"nucleus": "¹³C", "count": 2, "place_Å": "3.28 -1.08 -2.99", "from_the_nearest_atom_with_the_most_spin_Å": 4.25, "neighbours": "4 Si at 1.85 to 1.90 Å", "spin_on_each_atom": {"HSE06": 0.022, "DD-PBE0": 0.021, "r²SCAN": 0.022, "PBEsol": 0.021}, "spin_in_its_sphere_in_HSE06": {"s": 0.005, "p": 0.011}, "isotropic_a_MHz": {"DD-PBE0": 32.9, "r²SCAN": 33.4}, "core's_part_of_a_in_HSE06_MHz": -1.3, "axial_b_MHz": {"HSE06": 1.95, "DD-PBE0": 1.92, "r²SCAN": 1.92, "PBEsol": 1.74}, "principal_values_in_HSE06_MHz": [36.5, 30.7, 30.6], "axis_of_b_in_HSE06": "-0.58 0.51 0.64"}, {"nucleus": "²⁹Si", "count": 2, "place_Å": "2.24 0.06 -1.96", "from_the_nearest_atom_with_the_most_spin_Å": 2.48, "neighbours": "4 C at 1.85 to 1.97 Å and 1 Si at 2.48 Å", "spin_on_each_atom": {"HSE06": 0.04, "DD-PBE0": 0.039, "r²SCAN": 0.037, "PBEsol": 0.035}, "spin_in_its_sphere_in_HSE06": {"s": 0.003, "p": -0.002, "d": 0.016}, "isotropic_a_MHz": {"DD-PBE0": -28.7, "r²SCAN": -23.8}, "axial_b_MHz": {"HSE06": 0.42, "DD-PBE0": 0.3, "r²SCAN": 0.72, "PBEsol": -0.28}, "principal_values_in_HSE06_MHz": [-29.4, -28.7, -27.8]}, {"nucleus": "¹³C", "count": 2, "place_Å": "1.13 3.31 -0.80", "from_the_nearest_atom_with_the_most_spin_Å": 2.68, "neighbours": "4 Si at 1.89 to 1.91 Å", "spin_on_each_atom": {"HSE06": 0.042, "DD-PBE0": 0.041, "r²SCAN": 0.042, "PBEsol": 0.041}, "spin_in_its_sphere_in_HSE06": {"s": 0.003, "p": 0.016}, "isotropic_a_MHz": {"DD-PBE0": 19.4, "r²SCAN": 25.2}, "core's_part_of_a_in_HSE06_MHz": -2.89, "axial_b_MHz": {"HSE06": 3.61, "DD-PBE0": 3.55, "r²SCAN": 3.8, "PBEsol": 3.35}, "principal_values_in_HSE06_MHz": [27.5, 16.9, 16.4], "axis_of_b_in_HSE06": "0.10 1.00 -0.01"}, {"nucleus": "¹³C", "count": 1, "place_Å": "3.37 3.37 1.42", "from_the_nearest_atom_with_the_most_spin_Å": 4.01, "neighbours": "4 Si at 1.80 to 1.89 Å", "spin_on_each_atom": {"HSE06": 0.014, "DD-PBE0": 0.014, "r²SCAN": 0.014, "PBEsol": 0.012}, "spin_in_its_sphere_in_HSE06": {"s": 0.003, "p": 0.007}, "isotropic_a_MHz": {"DD-PBE0": 24.0, "r²SCAN": 24.1}, "core's_part_of_a_in_HSE06_MHz": -0.75, "axial_b_MHz": {"HSE06": 1.34, "DD-PBE0": 1.29, "r²SCAN": 1.32, "PBEsol": 1.04}, "principal_values_in_HSE06_MHz": [26.1, 22.1, 22.1], "axis_of_b_in_HSE06": "0.58 0.58 0.58"}, {"nucleus": "¹³C", "count": 1, "place_Å": "1.28 1.28 1.48", "from_the_nearest_atom_with_the_most_spin_Å": 1.75, "neighbours": "4 Si at 1.75 to 1.93 Å", "spin_on_each_atom": {"HSE06": 0.026, "DD-PBE0": 0.026, "r²SCAN": 0.024, "PBEsol": 0.023}, "spin_in_its_sphere_in_HSE06": {"s": 0.002, "p": 0.01}, "isotropic_a_MHz": {"DD-PBE0": 13.9, "r²SCAN": 15.5}, "core's_part_of_a_in_HSE06_MHz": -1.82, "axial_b_MHz": {"HSE06": 2.82, "DD-PBE0": 2.72, "r²SCAN": 2.85, "PBEsol": 2.29}, "principal_values_in_HSE06_MHz": [20.8, 12.4, 12.2], "axis_of_b_in_HSE06": "-0.12 -0.12 0.99"}], "agreement_between_methods": {"about": "Each is against HSE06. The overlap is 1 − Σ|s − s′|/Σ(|s| + |s′|) over all atoms, and is 1 where their spins are the same. The counts and the mean are over the shells above that have a principal value of 5 MHz or more in HSE06, and the mean is of the changes' sizes, in the principal value whose axis lies nearest to that of HSE06's largest.", "DD-PBE0": {"overlap_of_the_atoms'_spins": 0.98, "shells_with_the_same_sign_of_a": "8 of 8", "same_strongest_shell": true, "mean_change_in_the_largest_principal_value_percent": 4}, "r²SCAN": {"overlap_of_the_atoms'_spins": 0.98, "shells_with_the_same_sign_of_a": "8 of 8", "same_strongest_shell": true, "mean_change_in_the_largest_principal_value_percent": 7}, "PBEsol": {"overlap_of_the_atoms'_spins": 0.9, "shells_with_the_same_sign_of_a": "8 of 8", "same_strongest_shell": true, "mean_change_in_the_largest_principal_value_percent": 18}}, "host_crystal": {"space_group": "F-43m", "primitive_cell_Å": ["2.1783 -2.1783 0.0000", "-2.1783 0.0000 -2.1783", "2.1783 2.1783 0.0000"], "supercell_matrix": [[-3, 0, 3], [-3, 0, -3], [-3, -6, -3]], "nearest_image_Å": 13.1}, "run_times": ["a rough start in PBEsol or PBEsol+U, an HSE06 relaxation, and the couplings in HSE06 and then in the three other methods, in VASP (217 atoms): 8,991 s on 16 vCPUs (AMD EPYC)."]}